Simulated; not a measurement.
{"formula": "Zr4Au3", "space_group": "I4/mmm", "property": "plasma frequency and Fermi velocity", "method": {"name": "r²SCAN", "program": "The DFT code and BoltzTraP2 26.3.1", "known_error": "In our tests on 28 metals, its plasma frequencies missed the measured ones by 13% in the median and were mostly too high, most of all in the magnets Fe and FeSn, at 1.7 and 2.6 times the measured."}, "notes": ["BoltzTraP2 interpolated the bands from 370 irreducible k-points. The sums over the Fermi surface are at 300 K, without spin–orbit coupling. The plasma frequency is Drude's, unscreened. All electrons are taken to have one mean free path λ, which isn't calculated. Correlations that make electrons heavier are left out."], "values": {"plasma_frequency_eV": 3.71, "rms_fermi_velocity_1e5_m_per_s": 5.02, "resistivity_times_mean_free_path_1e-16_ohm_m2": 18.3, "lowest_plasma_frequency_eV": 3.0, "highest_plasma_frequency_eV": 4.01, "resistivity_times_mean_free_path_along_best_axis_1e-16_ohm_m2": 15.4, "resistivity_times_mean_free_path_along_worst_axis_1e-16_ohm_m2": 29.3}, "structure": {"cell": {"a": 3.461, "c": 23.903}, "sites": [["Zr", "4e", 0, 0, 0.1549], ["Zr", "4e", 0, 0, 0.427], ["Au", "2a", 0, 0, 0], ["Au", "4e", 0, 0, 0.2841]], "relaxed_in": "r²SCAN", "starting_structure": "a calculated one from the Alexandria database"}, "ground_state": {"method": "r²SCAN", "program": "dft", "energy_above_hull_meV_per_atom": 21, "magnetic_order": "none"}, "notes_on_the_results": {"notes": ["The plasma frequency is 4.01 eV in the ab plane and 3.00 along c, with a root mean square of 3.71. On their own k-mesh, these sums have 0.43 states per eV and atom at the Fermi level.", "The resistivity times λ is 15.4 × 10⁻¹⁶ Ω m² in the ab plane and 29.3 along c, with a harmonic mean of 18.3."]}, "run_times": {"this_property": ["r²SCAN single point with band energies, 2 runs (7 atoms, 324 k-points): 17 s (bands at 65 k-points) and 18 s (bands at 157 k-points) on 4 vCPUs (AMD EPYC).", "r²SCAN single point with band energies, 3 runs (7 atoms, 324 k-points): from 12 s (bands at 370 k-points) to 17 s (bands at 320 k-points) on 16 vCPUs (AMD EPYC), summing to 43 s.", "BoltzTraP2, band interpolation and Boltzmann transport, 3 runs (7 atoms, 5 bands): from 5 s (65 irreducible k-points) to 5 s (370 irreducible k-points) on 4 vCPUs (AMD EPYC), summing to 15 s.", "Together these used 15 vCPU-minutes."]}}